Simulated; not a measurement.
{"formula": "C15H13Cl2NO2", "space_group": "P-1", "property": "spin–orbit splittings at the band edges", "method": {"name": "r²SCAN with spin–orbit coupling", "program": "dft", "known_error": "In our tests on 11 semiconductors with no atom heavier than tellurium, r²SCAN's split-off energies were typically 5% under the measured ones (in Carrier and Wei, arXiv:cond-mat/0403409), while its gaps are usually too narrow, and its spin splittings have had only one test against measurement (Sakano et al., arXiv:1205.3005)."}, "notes": ["The bands, and so the gap, were made self-consistent with spin–orbit coupling, with no atom moved.", "The crystal has an inversion, which with time reversal keeps every level twofold, so no band's spins are split.", "Coordinates of k are in the reciprocal axes of the conventional cell.", "The remaining notes are on the crystal's structure and ground state.", "In a crystal of molecules, the gap in r²SCAN+rVV10 was typically 35 to 45% narrower than by G₀W₀ in our tests."], "values": {"r²SCAN_gap_without_the_coupling_eV": 3.25, "r²SCAN_gap_with_the_coupling_eV": 3.25, "valence_top_at": "zone-boundary point k = (0.5, 0, 0)", "conduction_bottom_at": "zone-boundary point k = (0, 0, 0.5)", "valence_spin_splitting_meV": 0, "valence_spin_splitting_coefficient_α_eV_Å": 0, "conduction_spin_splitting_meV": 0, "conduction_spin_splitting_coefficient_α_eV_Å": 0}, "structure": {"cell": {"a": 8.272, "b": 9.43, "c": 10.006, "alpha": 114.32, "beta": 102.26, "gamma": 102}, "sites": [["C", "2i", 0.0315, 0.3658, 0.2723], ["C", "2i", 0.0194, 0.1665, 0.7674], ["C", "2i", 0.0308, 0.9168, 0.1526], ["C", "2i", 0.0432, 0.7976, 0.4743], ["C", "2i", 0.1048, 0.6509, 0.4418], ["C", "2i", 0.0948, 0.8788, 0.3804], ["C", "2i", 0.1938, 0.0375, 0.2148], ["C", "2i", 0.259, -0.0014, 0.4393], ["C", "2i", 0.2963, 0.3538, 0.9788], ["C", "2i", 0.3105, 0.0784, 0.3578], ["C", "2i", 0.3316, 0.5135, 0.099], ["C", "2i", 0.3921, 0.2604, 0.0154], ["C", "2i", 0.4648, 0.5247, 0.72], ["C", "2i", 0.4492, 0.5745, 0.2468], ["C", "2i", 0.492, 0.6817, 0.8362], ["H", "2i", 0.0914, 0.3534, 0.3731], ["H", "2i", 0.0561, 0.1174, 0.9613], ["H", "2i", 0.0897, 0.7361, 0.8042], ["H", "2i", 0.1057, 0.8847, 0.5977], ["H", "2i", 0.0987, 0.2405, 0.5524], ["H", "2i", 0.1246, 0.3719, 0.2109], ["H", "2i", 0.1673, 0.3892, 0.8067], ["H", "2i", 0.2324, 0.0978, 0.1493], ["H", "2i", 0.3462, 0.0296, 0.5524], ["H", "2i", 0.3761, 0.4812, 0.6041], ["H", "2i", 0.4394, 0.1698, 0.4034], ["H", "2i", 0.4229, 0.7588, 0.8125], ["H", "2i", 0.4683, 0.6974, 0.335], ["O", "2i", 0.0162, 0.4868, 0.6796], ["O", "2i", 0.2453, 0.6551, 0.5127], ["N", "2i", 0.1782, 0.2965, 0.8309], ["Cl", "2i", 0.2215, 0.6386, 0.0642], ["Cl", "2i", 0.3695, 0.0683, 0.8704]], "relaxed_in": "r²SCAN+rVV10", "starting_structure": "a measured one from the Crystallography Open Database"}, "ground_state": {"method": "r²SCAN+rVV10", "program": "dft", "energy_above_hull_meV_per_atom": 249, "magnetic_order": "none"}, "notes_on_the_results": {"notes": ["Without the coupling, neither edge is a threefold level that lies clear of the other bands, so no split-off energy is given.", "The remaining notes are on the crystal's structure and ground state.", "Its volume ends 6% smaller than in the measured structure from which it began. The calculation leaves out thermal and zero-point expansion."]}, "run_times": {"this_property": ["r²SCAN single point, 2 runs (66 atoms): 9 s (18 k-points) and 29 s (72 k-points) on 16 vCPUs (Intel Xeon).", "r²SCAN single point with band energies, 2 runs (66 atoms, 18 k-points): 30 s (bands at 29 k-points) and 44 s (bands at 69 k-points) on 16 vCPUs (Intel Xeon).", "r²SCAN+SOC single point with band energies (66 atoms, 18 k-points, with a search for the band edges over many further k-points): 84 s on 16 vCPUs (Intel Xeon).", "Together these used 52 vCPU-minutes."]}}